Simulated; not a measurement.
{"formula": "RbKCdF4", "space_group": "I4mm", "property": "band gap", "method": {"name": "HSE06, without phonons or spin–orbit coupling, but for the values that name the coupling", "program": "dft"}, "notes": ["Coordinates of k are in the reciprocal axes of the conventional cell."], "structure": {"cell": {"a": 4.391, "c": 13.595}, "sites": [["Rb", "2a", 0, 0, 0], ["K", "2a", 0, 0, 0.2884], ["Cd", "2a", 0, 0, 0.6442], ["F", "2a", 0, 0, 0.4811], ["F", "2a", 0, 0, 0.8057], ["F", "4b", 0, 0.5, 0.1489]], "relaxed_in": "r²SCAN", "starting_structure": "a calculated one from the Alexandria database"}, "values": {"band_gap_eV": 5.87, "gap_type": "indirect", "valence_top_at": "zone-boundary point k = (0.5, 0.5, 0)", "conduction_bottom_at": "Γ", "least_direct_gap_eV": 6.99, "least_direct_gap_at": "Γ", "band_gap_with_spin_orbit_eV": 5.86}, "ground_state": {"method": "r²SCAN", "program": "dft", "energy_above_hull_meV_per_atom": 20, "band_gap_eV": 4.6, "magnetic_order": "none"}, "notes_on_the_results": {"notes": ["The gap with spin–orbit coupling is HSE06's, less the 0.01 eV that the coupling takes from the gap in r²SCAN on this structure."], "on_the_method": {"known_error": "In our tests on ten ionic halides to which it gave 4 to 6 eV, HSE06 was 1.1 to 2.6 eV narrower than the measured band gap."}}, "run_times": {"this_property": ["HSE06 single point with band energies (7 atoms, 75 k-points, bands at 3 k-points): 8 s on 16 vCPUs (AMD EPYC).", "r²SCAN+SOC single point with band energies (7 atoms, 64 k-points, with a search for the band edges over many further k-points): 15 s on 16 vCPUs (Intel Xeon).", "Together these used 6.1 vCPU-minutes.", "Of these, the runs added for a study of the band edges with spin–orbit coupling (methods run: r²SCAN+SOC) used 4.0 vCPU-minutes.", "A calculation may also rest on runs that weren't added for it."]}}